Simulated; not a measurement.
{"formula": "CuAuAl2Te4", "space_group": "I-4", "property": "Seebeck coefficient against doping and temperature", "of": {"carriers": "holes"}, "method": {"name": "Boltzmann equation at a constant relaxation time, on r²SCAN's bands with spin–orbit coupling and without rVV10", "program": "The DFT code and BoltzTraP2 26.3.1", "known_error": "In our only tests with gaps over 1 eV in r²SCAN, on three oxides and TiCoSb, whose gaps reach 2.2 eV, it fell short of all 14 measured coefficients, typically by a third."}, "notes": ["BoltzTraP2 interpolated the bands from 196 k-points that symmetry leaves distinct, and misses further points near the edges by about 1 meV.", "Each mass is that of one parabolic band with as many holes and the same conductivity or Seebeck coefficient.", "The values without an axis are for grains of all orientations side by side.", "While one sign of carrier conducts, the coefficient depends on how the relaxation time changes with energy, and not on its length. The second set of values has scattering in proportion to the density of states, which in doped crystals missed measurements by more, nearly always falling short, and sometimes had the wrong sign.", "Doping only moves the Fermi level in the static crystal's bands, which is crude at 10²¹ per cm³. Phonon drag and polarons are left out, and whether the crystal can be so doped or so heated isn't calculated.", "The remaining notes are on the crystal's structure and ground state.", "r²SCAN+rVV10 puts Cu's and Ag's filled d levels too high, so such a compound's gap is typically 0.6 to 1.1 eV too narrow, and can close.", "With spin–orbit coupling a gap in r²SCAN+rVV10 is usually too narrow, so it needn't be nearer the real one than the gap without."], "caution": "Some of these results are doubtful; see the notes after them.", "structure": {"cell": {"a": 6.12, "c": 12.072}, "sites": [["Cu", "2a", 0, 0, 0], ["Au", "2c", 0, 0.5, 0.25], ["Al", "2b", 0, 0, 0.5], ["Al", "2d", 0, 0.5, 0.75], ["Te", "8g", 0.2388, 0.2521, 0.88]], "relaxed_in": "r²SCAN+rVV10", "starting_structure": "a calculated one from the Open Quantum Materials Database"}, "values": {"net_doping_per_cm3": [1e+18, 1e+19, 1e+20, 1e+21], "seebeck_coefficient_microvolt_per_K": {"300 K": [453, 266, 113, 40], "600 K": [572, 376, 196, 81], "900 K": [642, 447, 259, 117]}, "seebeck_coefficient_with_scattering_by_density_of_states_microvolt_per_K": {"300 K": [348, 173, 61, 3], "600 K": [476, 283, 117, 14], "900 K": [520, 350, 166, 32]}, "seebeck_coefficient_by_axis_microvolt_per_K": {"a": {"300 K": [463, 273, 113, 40], "600 K": [574, 378, 196, 81], "900 K": [643, 448, 258, 116]}, "c": {"300 K": [437, 254, 113, 40], "600 K": [567, 372, 196, 81], "900 K": [642, 446, 259, 118]}}, "conductivity_over_relaxation_time_1e18_per_ohm_m_s": {"300 K": [0.052, 0.51, 4.7, 34], "600 K": [0.046, 0.46, 4.3, 33], "900 K": [0.04, 0.4, 3.9, 31]}, "conductivity_over_relaxation_time_by_axis_1e18_per_ohm_m_s": {"a": {"300 K": [0.048, 0.48, 4.6, 33], "600 K": [0.044, 0.44, 4.2, 32], "900 K": [0.039, 0.39, 3.8, 30]}, "c": {"300 K": [0.06, 0.57, 4.9, 37], "600 K": [0.049, 0.49, 4.6, 35], "900 K": [0.043, 0.43, 4.1, 33]}}, "undoped_seebeck_coefficient_microvolt_per_K": {"600 K": -621, "900 K": -413}, "undoped_seebeck_coefficient_with_scattering_by_density_of_states_microvolt_per_K": {"600 K": -968, "900 K": -643}, "undoped_seebeck_coefficient_by_axis_microvolt_per_K": {"a": {"600 K": -643, "900 K": -434}, "c": {"600 K": -573, "900 K": -369}}, "undoped_conductivity_over_relaxation_time_1e18_per_ohm_m_s": {"600 K": 3.8e-05, "900 K": 0.0033}, "undoped_conductivity_over_relaxation_time_by_axis_1e18_per_ohm_m_s": {"a": {"600 K": 3.9e-05, "900 K": 0.0033}, "c": {"600 K": 3.7e-05, "900 K": 0.0032}}, "undoped_carriers_of_each_sign_per_cm3": {"600 K": 160000000000000.0, "900 K": 1.7e+16}, "fermi_level_below_the_valence_band_top_eV": {"300 K": [-0.06, 0.0, 0.1, 0.33], "600 K": [-0.2, -0.07, 0.07, 0.31], "900 K": [-0.36, -0.18, 0.01, 0.28]}, "conductivity_mass_in_electron_masses": {"300 K": [0.54, 0.56, 0.59, 0.82], "600 K": [0.61, 0.62, 0.65, 0.86], "900 K": [0.7, 0.7, 0.73, 0.92]}, "seebeck_mass_in_electron_masses": {"300 K": [0.73, 0.77, 0.9, 1.3], "600 K": [0.92, 0.93, 1.0, 1.4], "900 K": [1.1, 1.1, 1.1, 1.5]}, "highest_power_factor_over_relaxation_time_1e10_W_per_m_K2_s": {"300 K": 6.1, "600 K": 22, "900 K": 42}, "doping_at_that_power_factor_per_cm3": {"300 K": 1e+20, "600 K": 1e+21, "900 K": 1e+21}, "seebeck_coefficient_at_that_power_factor_microvolt_per_K": {"300 K": 111, "600 K": 81, "900 K": 117}, "with_a_coefficient_of_at_least_100_microvolt_per_K": {"highest_power_factor_over_relaxation_time_1e10_W_per_m_K2_s": {"600 K": 21}, "doping_at_that_power_factor_per_cm3": {"600 K": 6e+20}, "seebeck_coefficient_at_that_power_factor_microvolt_per_K": {"600 K": 101}}, "gap_of_these_bands_eV": 1.16}, "ground_state": {"method": "r²SCAN+rVV10", "program": "dft", "energy_above_hull_meV_per_atom": 24, "magnetic_order": "none"}, "notes_on_the_results": {"notes": ["The bands have a gap of 1.16 eV, against a gap of 1.31 eV without spin–orbit coupling.", "Within 0.3 eV of their top, the valence bands have maxima at Γ (one valley) and at Γ (one valley, 0.05 eV lower).", "The undoped values hang on the gap, and the coefficient above all on the assumption that electrons and holes have the same relaxation time. At 600 and 900 K they hold only for a perfect crystal, since a real one's defects can outnumber so few carriers. At 600 K the coefficient can be tens of μV/K off, since the sums count no state over 18 kT from the Fermi level. At 300 K the gap is too wide for the sums to give them.", "The highest power factor is sought among the dopings of 10¹⁷ to 10²¹ per cm³ that give the coefficient the carriers' own sign, and leave the Fermi level within 0.5 eV of the gap. At 600 and 900 K it is still rising at one of those limits. At 600 K its coefficient is under 100 μV/K in size, so the carriers' own conduction of heat would leave a poor thermoelectric."]}, "run_times": {"this_property": ["r²SCAN single point, 2 runs (8 atoms): 12 s (4×4×4 k-mesh) and 18 s (200 k-points) on 4 vCPUs (AMD EPYC).", "r²SCAN single point with band energies, 2 runs (8 atoms, 4×4×4 k-mesh): 18 s (bands at 28 k-points) and 24 s (bands at 62 k-points) on 4 vCPUs (AMD EPYC).", "r²SCAN+SOC single point with band energies, 4 runs (8 atoms, 4×4×4 k-mesh): from 12 s (bands at 24 k-points) to 35 s (bands at 109 k-points) on 16 vCPUs (AMD EPYC), summing to 93 s.", "BoltzTraP2, band interpolation and Boltzmann transport (8 atoms, 18 bands, 196 irreducible k-points): 20 s on 4 vCPUs (Intel Xeon).", "BoltzTraP2, band interpolation and search for valleys (8 atoms, 18 bands, 196 irreducible k-points): 11 s on 4 vCPUs (Intel Xeon).", "Together these used 32 vCPU-minutes."]}}